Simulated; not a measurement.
{"formula": "Gd2Te3", "space_group": "Pnma", "property": "effective masses", "method": {"name": "r²SCAN+rVV10 without spin–orbit coupling or phonons, as the bare bands' conductivity masses, averaged over each edge's carriers at 300 K", "program": "The DFT code and BoltzTraP2 26.3.1", "known_error": "We have no test on magnets, whose masses depend strongly on the functional."}, "notes": ["A carrier's mass is the harmonic mean over directions.", "The distance to the next band is the least at one k-point, among the states within 0.1 eV of the edge.", "The moments are held in their order, which a real crystal may have lost at 300 K. Another order, even of nearly the same energy, can halve or double a heavy mass.", "The remaining notes are on the crystal's structure and ground state.", "The ground state's band edges weren't searched for again with spin–orbit coupling, so its gap with that may be too wide. The ground state's two gaps alone don't show whether spin–orbit coupling has inverted the bands.", "With spin–orbit coupling a gap in r²SCAN+rVV10 is usually too narrow, unless the bands are inverted, so it needn't be nearer the real one than the gap without.", "r²SCAN+rVV10 can choose the wrong magnetic order, or give one to a crystal that really has none."], "caution": "Some of these results are doubtful; see the notes after them.", "structure": {"cell": {"a": 12.03, "b": 4.312, "c": 11.856}, "sites": [["Gd", "4c", 0.0167, 0.25, 0.1877], ["Gd", "4c", 0.1954, 0.25, 0.4987], ["Te", "4c", 0.1184, 0.25, 0.9434], ["Te", "4c", 0.276, 0.25, 0.1961], ["Te", "4c", 0.4564, 0.25, 0.8758]], "relaxed_in": "r²SCAN+rVV10", "starting_structure": "a calculated one from the Materials Project"}, "values": {"electron_mass_mₑ": 0.44, "electron_masses_by_direction_mₑ": {"along b": 0.38, "along c": 0.43, "along a": 0.53}, "electron_density_of_states_mass_mₑ": 0.43, "effective_density_of_conduction_states_at_300_K_per_cm3": 7e+18, "conduction_bottom_at": "Γ", "distance_to_the_next_conduction_band_of_its_spin_eV": 0.46, "hole_mass_mₑ": 0.62, "hole_masses_by_direction_mₑ": {"along c": 0.38, "along a": 0.6, "along b": 1.7}, "hole_density_of_states_mass_mₑ": 0.72, "effective_density_of_valence_states_at_300_K_per_cm3": 1.5e+19, "valence_top_at": "Γ", "distance_to_the_next_valence_band_of_its_spin_eV": 0.2}, "ground_state": {"method": "r²SCAN+rVV10", "program": "dft", "energy_above_hull_meV_per_atom": 0, "magnetic_order": "antiferromagnetic", "kind_of_order_is_decided_in_this_method": false}, "notes_on_the_results": {"notes": ["Spin–orbit coupling, which is left out, takes much of r²SCAN+rVV10's gap, so the real masses may be far from these, and even several times lighter.", "The gap of these bands, 0.27 eV, is well under HSE06's, 0.47, so their edges may be other states than the real ones, or have other shapes.", "The remaining notes are on the crystal's structure and ground state.", "The magnetic order is undecided, since the lowest states are too close to rank with confidence.", "The gap depends on the order: in r²SCAN+rVV10 and on the same k-points, another state, with a net moment of 3.5 μB per formula unit, has a gap that is 0.08 eV narrower.", "In r²SCAN+rVV10, a gap as narrow as this crystal's is often half the real one, or less."]}, "run_times": {"this_property": ["r²SCAN+rVV10 single point with band energies, 6 runs (20 atoms, 84 k-points, spin-polarised): from 61 s (bands at 24 k-points) to 9.1 min (bands at 320 k-points) on 16 vCPUs (AMD EPYC), summing to 29 min.", "BoltzTraP2, band interpolation and Boltzmann transport (20 atoms, 12 bands, 563 irreducible k-points): 12 s on 4 vCPUs (AMD EPYC).", "Together these used 7.8 vCPU-hours."]}}